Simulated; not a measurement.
{"formula": "K3Am(PO4)2", "space_group": "P2_1/m", "property": "Bader charges", "method": {"name": "r²SCAN, with Bader's analysis of the density", "program": "our DFT code", "known_error": "In our tests on over 100 crystals, our DFT code's and VASP's mean charges of an element differed by 0.01 e in the median, and by about 0.3 e at most, in perchlorates, where our DFT code's match a calculation with all the electrons."}, "notes": ["A Bader charge is not an oxidation state: in a salt it's usually smaller, and in an alloy it also counts how the atoms share the space.", "Our own script averages the atoms' charges, and gives any maximum of the density on a bond between two like atoms of a non-metal or metalloid to those atoms.", "The values leave out spin–orbit coupling.", "The remaining notes are on the crystal's structure and ground state.", "Rough estimates, from structures that learned potentials relaxed, put some other structures of this formula higher, and DFT didn't calculate them.", "Nearly all the compounds of Am from which the hull is built are copies of like elements' compounds, so a missing competing phase is likelier than usual.", "A partly filled 5f shell has several states in r²SCAN, and a calculation can end in one that is up to 0.1 eV per atom above the lowest, with another gap and another ranking of the magnetic orders. In our tests against measurement, r²SCAN bound trivalent americium too weakly, by about 0.8 eV for each Am atom, and tetravalent by 0.4. So it can make americium divalent where it really isn't.", "The ground state's moments on americium are the spins alone, without the orbital moments that spin–orbit coupling brings. In trivalent americium, the usual kind, the orbital moment cancels the spin, so americium may really have no moment.", "r²SCAN puts the filled 5f levels of americium too high and the empty ones too low, so the real gap may be much wider than r²SCAN's, as it was by 1.5 to 2 eV in our tests of three dioxides.", "With spin–orbit coupling a gap in r²SCAN is usually too narrow, so it needn't be nearer the real one than the gap without.", "r²SCAN can choose the wrong magnetic order, or give one to a crystal that really has none."], "structure": {"cell": {"a": 7.438, "b": 5.609, "c": 9.588, "beta": 91}, "sites": [["K", "2e", 0.0084, 0.25, 0.1906], ["K", "2e", 0.3009, 0.25, 0.9171], ["K", "2e", 0.8629, 0.25, 0.593], ["Am", "2e", 0.5092, 0.25, 0.291], ["P", "2e", 0.3049, 0.25, 0.5738], ["P", "2e", 0.7372, 0.25, 0.9128], ["O", "2e", 0.2157, 0.25, 0.427], ["O", "2e", 0.51, 0.25, 0.5556], ["O", "2e", 0.6807, 0.25, 0.0673], ["O", "2e", 0.9409, 0.25, 0.8987], ["O", "4f", 0.2471, 0.0252, 0.6554], ["O", "4f", 0.343, 0.5254, 0.1594]], "relaxed_in": "r²SCAN", "starting_structure": "a guess, made by putting other elements into another crystal's structure, with its cell estimated from like compounds, by learned potentials and a fit to DFT's volumes"}, "values": {"mean_charges_e": {"K": 0.87, "Am": 2.23, "P": 3.85, "O": -1.57}, "mean_basin_volumes_Å3": {"K": 18.0, "Am": 17.3, "P": 2.8, "O": 15.4}}, "ground_state": {"method": "r²SCAN", "program": "our DFT code", "energy_above_hull_meV_per_atom": 0, "magnetic_order": "ferromagnetic"}, "run_times": {"this_property": ["Our DFT code, r²SCAN single point with Bader charges (28 atoms, 96 k-points, spin-polarised): 1.9 min on 16 vCPUs (Intel Xeon)."]}}